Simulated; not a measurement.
{"formula": "TlNO2", "space_group": "P3_121", "property": "point defect", "of": {"defect": "Tl vacancy"}, "method": {"name": "r²SCAN supercell at one k-point, searched from several starting structures in PBEsol, corrected for its size, and set against HSE06's band edges", "program": "VASP 6.6.1, with our DFT code for the band edges and the permittivity, and pydefect 0.10.1 for the correction"}, "notes": ["Charges from +1 to −1 were calculated, in a supercell of 72 atoms whose images lie 9.6 Å apart. There, at one mean-value k-point, away from Γ, VASP relaxed seven defect structures with PBEsol, and then, with r²SCAN, the best at each charge that the defect held. A relaxation stops, often at its first step in the second functional, once it is predicted to gain under 4 meV more in the first or 8 meV in the second, and that gain is counted. One that runs out of steps may have up to 50 meV left. The size correction (after Kumagai and Oba) uses a static permittivity of 19 to 29 by axis.", "The band edges are HSE06's, by our DFT code, 3.0 eV apart. Aligned by the mean electrostatic potential, HSE06's valence-band top lies 0.56 eV below r²SCAN's, and its conduction-band bottom 0.55 eV above r²SCAN's, whose gap is 1.85 eV with the supercell's settings. These values leave out spin–orbit coupling, which narrows the ground state's gap by 0.07 eV. Unless it is said below, a deep level stays put while those edges move, so its depth changes by that edge's shift.", "The remaining notes are on the crystal's structure and ground state.", "The gap in r²SCAN is typically 20 to 30% too narrow, by our tests."], "caution": "Some of these results are doubtful; see the notes after them.", "structure": {"cell": {"a": 5.564, "c": 7.343}, "sites": [["Tl", "3a", 0.2953, 0, "1/3"], ["N", "3b", 0.3103, 0, "5/6"], ["O", "6c", 0.123, 0.4933, 0.0475]], "relaxed_in": "r²SCAN", "starting_structure": "a calculated one from the Materials Project"}, "values": {"stable_charges": null, "transition_levels": null, "formation_energy_with_fermi_level_at_valence_band_top_eV": null, "formation_energy_with_fermi_level_in_mid_gap_eV": null}, "ground_state": {"method": "r²SCAN", "program": "our DFT code", "energy_above_hull_meV_per_atom": 143, "magnetic_order": "none"}, "notes_on_the_results": {"notes": ["The defect's levels aren't settled, since the perfect crystal itself gains by the distortion that the defect sets off.", "What follows is what came out all the same, and none of it is settled. Started from the distortion around one of the defect's states, the perfect supercell falls by 0.33 eV in PBEsol, and each state's energy may hold a gain of that kind. As the Fermi level rises through the gap, the defect's charge goes from 0 to −1. (0/−1) lies 1.15 eV above the valence-band top and 1.81 eV below the conduction-band bottom: its hole traps itself on and around one N (one with 2 O neighbours). That comes from the closed shell's own orbital, counted from the band edge, which avoids the self-interaction that spreads such a carrier. This level moves with that edge, so HSE06's shift is no part of its depth.", "At a charge of −1, its 8 nearest O (at first 2.86 to 3.25 Å away) move by up to 0.2 Å outwards and 0.1 Å inwards, and its 2 nearest N (at first 3.16 Å away) move about 0.05 Å inwards. At a charge of 0 the defect has the trapped hole. 33% of its orbital is on one N, with 59% in all on two O nearby. The N's 2 bonds to O, of 1.27 Å, shorten by 0.04 Å. The angle between those two bonds opens from 114° to 127°. Farther out, one Tl at 3.36 Å moves most, by 0.61 Å.", "Formation energy, not settled: 0.32 eV with the Fermi level in mid-gap (0.65 eV at the valence-band top and −1.17 eV at the conduction-band bottom), with a chemical potential, counted from the element at 0 K, of −0.95 eV for Tl, in equilibrium with solid Tl₂O₃ from the Materials Project and solid TlNO₃ from the Materials Project. By these energies the crystal can't form from N₂ and O₂ at 1000 K and 1 bar (−1.03 eV for N and −1.10 eV for O), so, of the growths that its competing phases allow, the one that needs the least of those gases is taken, whether or not it is the best. Where the energy is below zero, the defect would form until it had moved the Fermi level. These energies put the crystal 140 meV per atom above its competing phases of other formulas, so it is taken as level with them, which narrows the chemical potentials' range or fixes them.", "At a charge of 0 the defect can capture an electron from the conduction-band bottom, which frees 1.81 eV. Its luminescence isn't settled, since its levels aren't, so these numbers are only for information. The atoms then move, by 14.3 amu^½ Å in mass-weighted distance, and give 1.19 eV to phonons, so the emission peaks at 0.62 eV. Of that relaxation, 0.27 eV is the correction for the cell's size, mostly for the ions' polarisation beyond it. The motion and its forces are only those within the cell. By the forces that set off that motion, the phonons' mean energy is 101 meV, and so the Huang–Rhys factor is 12. That makes the band 0.82 eV wide at half its height in the cold, and 0.83 eV at 300 K. The two states' parabolas cross 0.08 eV up, which is the classical barrier to capture without light. Any error in HSE06's gap passes into these energies."], "on_the_method": {"known_error": "This sort of defect wasn't checked systematically, but donors' levels deeper than 0.1 eV were 0.4 eV from measured ones on average, and anion vacancies' 0.6 eV; formation energies were 0.5 eV off for Schottky and Frenkel pairs, nearly all in halides, and a like calculation of neutral oxygen vacancies was 0.8 eV off."}}, "run_times": {"this_property": ["Our DFT code, r²SCAN single point, 2 runs (12 atoms): 7 s (48 k-points) and 12 s (240 k-points) on 4 vCPUs (AMD EPYC).", "Our DFT code, HSE06 single point with band energies (12 atoms, 48 k-points, bands at 2 k-points): 33 s on 16 vCPUs (AMD EPYC).", "Our DFT code, r²SCAN single point with band energies (12 atoms, 108 k-points, bands at 4 k-points): 11 s on 4 vCPUs (AMD EPYC).", "Our DFT code, r²SCAN DFPT Γ-point phonons, permittivity and Born charges with their ground state (12 atoms, 100 k-points, further k-points of its own for the field's response): 35 s on 16 vCPUs (AMD EPYC).", "pydefect, finite-size charge corrections, 15 runs: 2 to 4 s each on 4 vCPUs, summing to 40 s.", "Its runs, timed or not, include those on the perfect crystal, and any on an element, but not those behind its hull of competing phases."]}}